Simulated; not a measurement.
{"formula": "TiCuGeSi", "space_group": "P4/nmm", "property": "relaxed structure and formation energy", "method": {"name": "r²SCAN", "program": "dft", "known_error": "On alloys and other crystals with few anions or none in our tests, it missed measured formation enthalpies by 0.05 eV per atom and volumes by 1.5% on average. Its competing phases and elements may have used any of our builds. Put on one zero, their energies agreed within 0.13 meV per atom in nine of ten, but about one magnetic run in fifty ended in another state."}, "notes": ["A learned potential took the relaxation's first steps, and DFT finished it. No distortion of lower symmetry was looked for, except any that an order of spins or orbitals brings, so the crystal may be unstable against one.", "The hull is built from a list of measured and predicted phases of these elements, in the same method. Most of those were relaxed by a learned potential and then loosely by DFT, which in a few left the potential's cell as it was.", "In our tests the cohesive energies of 22 transition metals missed by 0.4 eV per atom on average, and a compound carries its elements' errors in proportion.", "The states at the Fermi level are averaged over about 0.1 eV.", "Our list of phases has no other structure of this formula, so none was compared."], "values": {"formation_energy_eV_per_atom": -0.387, "energy_above_hull_meV_per_atom": 41, "cohesive_energy_eV_per_atom": 4.67, "band_gap_eV": 0.0, "states_at_fermi_level_per_eV_per_atom": 0.48, "unenhanced_sommerfeld_coefficient_mJ_per_K2_per_mol_of_atoms": 1.13, "density_g_per_cm3": 6.21, "volume_Å3_per_atom": 14.19, "magnetic_order": "none", "dimensions_of_bonding": 3, "is_polar": false, "nearest_neighbours_Å": {"Cu–Ge": 2.46, "Si–Si": 2.55, "Ti–Ge": 2.65}, "neighbours": {"Ti": "4 Ge at 2.65 Å, 4 Si at 2.67 Å and 4 Cu at 2.99 Å [distorted cuboctahedron]", "Cu": "4 Ge at 2.46 Å, 4 Cu at 2.55 Å and 4 Ti at 2.99 Å [cuboctahedron]", "Ge": "4 Cu at 2.46 Å and 4 Ti at 2.65 Å", "Si": "4 Si at 2.55 Å and 4 Ti at 2.67 Å"}, "shortest_distances_of_other_pairs_Å": {"Ge–Si": 3.24, "Ti–Ti": 3.61, "Ge–Ge": 3.61}, "lowest_mixture_of_other_formulas": [{"formula": "TiCuSi", "space_group": "Pnma", "share_of_atoms": 0.75, "formation_energy_eV_per_atom": -0.57, "structure_is_from": "the Materials Project"}, {"formula": "Ge", "share_of_atoms": 0.25}], "energy_above_that_mixture_meV_per_atom": 41}, "structure": {"origin_choice": 2, "cell": {"a": 3.606, "c": 8.729}, "sites": [["Ti", "2c", 0.25, 0.25, 0.2738], ["Cu", "2a", 0.75, 0.25, 0], ["Ge", "2c", 0.25, 0.25, 0.808], ["Si", "2b", 0.75, 0.25, 0.5]], "relaxed_in": "r²SCAN", "before_relaxation": {"source": "a calculated one from the Open Quantum Materials Database", "space_group": "P4/nmm", "origin_choice": 2, "cell": {"a": 3.63, "c": 8.744}, "sites": [["Ti", "2c", 0.25, 0.25, 0.2747], ["Cu", "2a", 0.75, 0.25, 0], ["Ge", "2c", 0.25, 0.25, 0.8042], ["Si", "2b", 0.75, 0.25, 0.5]]}}, "notes_on_the_results": {"notes": ["The formation energy is relative to ω-Ti (lower in r²SCAN than its usual form), fcc Cu, diamond Ge and diamond Si.", "No lower state came from starting with parallel or opposed spins."]}, "run_times": {"relaxation_and_ground_state": ["The learned potential PET-MAD, first guess at the structure, which DFT may not use (8 atoms): 12 s on 4 vCPUs (AMD EPYC).", "r²SCAN single point, 11 runs: from 6 s (8 atoms, 288 k-points, light settings) to 29 s (16 atoms, 144 k-points, spin-polarised, light settings) on 4 vCPUs (AMD EPYC), summing to 2.4 min.", "r²SCAN single point, 2 runs (16 atoms, spin-polarised, light settings): 9 s (150 k-points) and 13 s (144 k-points) on 16 vCPUs (AMD EPYC).", "r²SCAN relaxation (8 atoms, 384 k-points, 6 steps): 23 s on 4 vCPUs (AMD EPYC).", "r²SCAN single point with band energies (8 atoms, 384 k-points, bands at 186 k-points): 14 s on 4 vCPUs (AMD EPYC).", "Together these used 19 vCPU-minutes."]}}